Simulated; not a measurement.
{"formula": "BaAlF5", "space_group": "P2_12_12_1", "property": "Raman spectrum", "method": {"name": "harmonic modes at Γ, from force constants, Born charges and Raman tensors by perturbation theory in r²SCAN, with Placzek's formula for a powder's areas at 532 nm and 300 K, off resonance", "program": "The DFT code, with our own scripts for the modes, their symmetries and their areas", "known_error": "In our tests on 40 insulators, half of 110 measured Raman lines were met within 1.4%, and nine in ten within 7%; the line of largest area was the one that is measured strongest in 8 of 10 crystals (whose spectra we took from memory), and no efficiency was set against a measured one."}, "notes": ["Strongest means of largest area. Widths aren't calculated, and a narrow line may stand taller.", "Only a few kinds of bond are examined in naming a mode's motion, so it may also stretch others.", "The remaining notes are on the crystal's structure and ground state.", "The gap of a halide in r²SCAN is typically 25 to 35% too narrow, by our tests."], "caution": "Some of these results are doubtful; see the notes after them.", "values": {"lines_allowed_by_symmetry": 81, "strongest_line_cm-1": 492, "strongest_line_percent_of_area": 19, "strongest_line_efficiency_1e-9_per_cm_per_sr": 5.3, "total_efficiency_1e-9_per_cm_per_sr": 27, "lines": [{"frequency_cm-1": 42, "symmetry": "A", "area_percent_of_strongest": null, "kinetic_energy_and_motion": "F 48%, Ba 39%"}, {"frequency_cm-1": 54, "symmetry": "A", "area_percent_of_strongest": 9, "kinetic_energy_and_motion": "Ba 74%, F 21%"}, {"frequency_cm-1": 56, "symmetry": "B1", "area_percent_of_strongest": "<1", "kinetic_energy_and_motion": "Ba 46%, F 41%"}, {"frequency_cm-1": 66, "symmetry": "B1", "area_percent_of_strongest": "<1", "kinetic_energy_and_motion": "Ba 88%"}, {"frequency_cm-1": 79, "symmetry": "A", "area_percent_of_strongest": 43, "kinetic_energy_and_motion": "F 53%, Ba 45%"}, {"frequency_cm-1": 79, "symmetry": "B3", "area_percent_of_strongest": 2, "kinetic_energy_and_motion": "F 63%, Ba 31%"}, {"frequency_cm-1": 83, "symmetry": "B2", "area_percent_of_strongest": "<1", "kinetic_energy_and_motion": "Ba 89%"}, {"frequency_cm-1": 87, "symmetry": "B3", "area_percent_of_strongest": 2, "kinetic_energy_and_motion": "Ba 68%, F 30%"}, {"frequency_cm-1": 95, "symmetry": "B2", "area_percent_of_strongest": "<1", "kinetic_energy_and_motion": "Ba 84%, F 16%"}, {"frequency_cm-1": 110, "symmetry": "B2", "area_percent_of_strongest": 6, "kinetic_energy_and_motion": "F 58%, Ba 37%"}, {"frequency_cm-1": 112, "symmetry": "A", "area_percent_of_strongest": 10, "kinetic_energy_and_motion": "Ba 53%, F 47%"}, {"frequency_cm-1": 112, "symmetry": "B1", "area_percent_of_strongest": 17, "kinetic_energy_and_motion": "F 65%, Ba 32%"}, {"frequency_cm-1": 118, "symmetry": "B3", "area_percent_of_strongest": 1, "kinetic_energy_and_motion": "F 53%, Ba 42%"}, {"frequency_cm-1": 118, "symmetry": "A", "area_percent_of_strongest": 7, "kinetic_energy_and_motion": "F 60%, Ba 36%"}, {"frequency_cm-1": 122, "symmetry": "B1", "area_percent_of_strongest": 4, "kinetic_energy_and_motion": "F 66%, Ba 29%"}, {"frequency_cm-1": 128, "symmetry": "B3", "area_percent_of_strongest": 2, "kinetic_energy_and_motion": "Ba 59%, F 39%"}, {"frequency_cm-1": 132, "symmetry": "B2", "area_percent_of_strongest": 1, "kinetic_energy_and_motion": "F 74%, Ba 18%"}, {"frequency_cm-1": 132, "symmetry": "A", "area_percent_of_strongest": 8, "kinetic_energy_and_motion": "F 74%, Ba 21%"}, {"frequency_cm-1": 135, "symmetry": "B2", "area_percent_of_strongest": "<1", "kinetic_energy_and_motion": "F 80%, Al 17%"}, {"frequency_cm-1": 137, "symmetry": "B1", "area_percent_of_strongest": 1, "kinetic_energy_and_motion": "F 69%, Ba 25%"}, {"frequency_cm-1": 137, "symmetry": "B3", "area_percent_of_strongest": "<1", "kinetic_energy_and_motion": "F 90%"}, {"frequency_cm-1": 139, "symmetry": "B3", "area_percent_of_strongest": "<1", "kinetic_energy_and_motion": "F 69%, Ba 24%"}, {"frequency_cm-1": 149, "symmetry": "A", "area_percent_of_strongest": 3, "kinetic_energy_and_motion": "F 66%, Ba 28%"}, {"frequency_cm-1": 163, "symmetry": "B2", "area_percent_of_strongest": 12, "kinetic_energy_and_motion": "F 92%"}, {"frequency_cm-1": 163, "symmetry": "B1", "area_percent_of_strongest": 4, "kinetic_energy_and_motion": "F 87%"}, {"frequency_cm-1": 180, "symmetry": "B1", "area_percent_of_strongest": "<1", "kinetic_energy_and_motion": "F 88%"}, {"frequency_cm-1": 185, "symmetry": "B2", "area_percent_of_strongest": "<1", "kinetic_energy_and_motion": "F 91%"}, {"frequency_cm-1": 199, "symmetry": "B3", "area_percent_of_strongest": "<1", "kinetic_energy_and_motion": "F 90%"}, {"frequency_cm-1": 202, "symmetry": "A", "area_percent_of_strongest": "<1", "kinetic_energy_and_motion": "F 95%"}, {"frequency_cm-1": 207, "symmetry": "B1", "area_percent_of_strongest": "<1", "kinetic_energy_and_motion": "F 91%"}, {"frequency_cm-1": 211, "symmetry": "B2", "area_percent_of_strongest": "<1", "kinetic_energy_and_motion": "F 91%"}, {"frequency_cm-1": 230, "symmetry": "A", "area_percent_of_strongest": 6, "kinetic_energy_and_motion": "F 87%"}, {"frequency_cm-1": 237, "symmetry": "B3", "area_percent_of_strongest": 9, "kinetic_energy_and_motion": "F 78%, Al 17%"}, {"frequency_cm-1": 243, "symmetry": "B1", "area_percent_of_strongest": "<1", "kinetic_energy_and_motion": "F 97%"}, {"frequency_cm-1": 243, "symmetry": "B2", "area_percent_of_strongest": "<1", "kinetic_energy_and_motion": "F 93%"}, {"frequency_cm-1": 256, "symmetry": "B3", "area_percent_of_strongest": 1, "kinetic_energy_and_motion": "F 98%"}, {"frequency_cm-1": 260, "symmetry": "A", "area_percent_of_strongest": 4, "kinetic_energy_and_motion": "F 97%"}, {"frequency_cm-1": 272, "symmetry": "A", "area_percent_of_strongest": 9, "kinetic_energy_and_motion": "F 95%"}, {"frequency_cm-1": 285, "symmetry": "B3", "area_percent_of_strongest": 5, "kinetic_energy_and_motion": "F 89%"}, {"frequency_cm-1": 292, "symmetry": "A", "area_percent_of_strongest": 14, "kinetic_energy_and_motion": "F 93%"}, {"frequency_cm-1": 294, "symmetry": "B3", "area_percent_of_strongest": 16, "kinetic_energy_and_motion": "F 92%"}, {"frequency_cm-1": 306, "symmetry": "B2", "area_percent_of_strongest": "<1", "kinetic_energy_and_motion": "F 99%"}, {"frequency_cm-1": 308, "symmetry": "B1", "area_percent_of_strongest": 16, "kinetic_energy_and_motion": "F 98%"}, {"frequency_cm-1": 332, "symmetry": "A", "area_percent_of_strongest": 3, "kinetic_energy_and_motion": "F 73%, Al 26%"}, {"frequency_cm-1": 340, "symmetry": "B3", "area_percent_of_strongest": "<1", "kinetic_energy_and_motion": "F 73%, Al 27%"}, {"frequency_cm-1": 343, "symmetry": "B2", "area_percent_of_strongest": "<1", "kinetic_energy_and_motion": "F 98%"}, {"frequency_cm-1": 347, "symmetry": "B1", "area_percent_of_strongest": 4, "kinetic_energy_and_motion": "F 99%"}, {"frequency_cm-1": 347, "symmetry": "A", "area_percent_of_strongest": 11, "kinetic_energy_and_motion": "F 99%"}, {"frequency_cm-1": 350, "symmetry": "B3", "area_percent_of_strongest": 1, "kinetic_energy_and_motion": "F 97%"}, {"frequency_cm-1": 358, "symmetry": "B2", "area_percent_of_strongest": "<1", "kinetic_energy_and_motion": "F 96%"}, {"frequency_cm-1": 366, "symmetry": "B2", "area_percent_of_strongest": "<1", "kinetic_energy_and_motion": "F 79%, Al 20%"}, {"frequency_cm-1": 368, "symmetry": "B1", "area_percent_of_strongest": 2, "kinetic_energy_and_motion": "F 85%"}, {"frequency_cm-1": 374, "symmetry": "B1", "area_percent_of_strongest": 5, "kinetic_energy_and_motion": "F 72%, Al 27%"}, {"frequency_cm-1": 375, "symmetry": "A", "area_percent_of_strongest": 11, "kinetic_energy_and_motion": "F 84%, Al 15%"}, {"frequency_cm-1": 384, "symmetry": "B3", "area_percent_of_strongest": 2, "kinetic_energy_and_motion": "F 85%"}, {"frequency_cm-1": 390, "symmetry": "B1", "area_percent_of_strongest": 12, "kinetic_energy_and_motion": "F 86%"}, {"frequency_cm-1": 398, "symmetry": "B2", "area_percent_of_strongest": 8, "kinetic_energy_and_motion": "F 88%"}, {"frequency_cm-1": 412, "symmetry": "B2", "area_percent_of_strongest": 2, "kinetic_energy_and_motion": "F 92%"}, {"frequency_cm-1": 413, "symmetry": "B1", "area_percent_of_strongest": 5, "kinetic_energy_and_motion": "F 85%"}, {"frequency_cm-1": 416, "symmetry": "A", "area_percent_of_strongest": 5, "kinetic_energy_and_motion": "F 90%"}, {"frequency_cm-1": 423, "symmetry": "B3", "area_percent_of_strongest": 1, "kinetic_energy_and_motion": "F 92%"}, {"frequency_cm-1": 425, "symmetry": "B1", "area_percent_of_strongest": 3, "kinetic_energy_and_motion": "F 94%; stretches Al–F"}, {"frequency_cm-1": 436, "symmetry": "A", "area_percent_of_strongest": 2, "kinetic_energy_and_motion": "F 86%; stretches Al–F"}, {"frequency_cm-1": 437, "symmetry": "B2", "area_percent_of_strongest": "<1", "kinetic_energy_and_motion": "F 91%"}, {"frequency_cm-1": 440, "symmetry": "B3", "area_percent_of_strongest": "<1", "kinetic_energy_and_motion": "F 89%; stretches Al–F"}, {"frequency_cm-1": 492, "symmetry": "A", "area_percent_of_strongest": 100, "kinetic_energy_and_motion": "F 76%, Al 23%; stretches Al–F"}, {"frequency_cm-1": 500, "symmetry": "B3", "area_percent_of_strongest": "<1", "kinetic_energy_and_motion": "F 82%, Al 17%; stretches Al–F"}, {"frequency_cm-1": 541, "symmetry": "A", "area_percent_of_strongest": 3, "kinetic_energy_and_motion": "F 64%, Al 36%; stretches Al–F"}, {"frequency_cm-1": 547, "symmetry": "B3", "area_percent_of_strongest": "<1", "kinetic_energy_and_motion": "F 64%, Al 36%; stretches Al–F"}, {"frequency_cm-1": 547, "symmetry": "B2", "area_percent_of_strongest": "<1", "kinetic_energy_and_motion": "Al 68%, F 32%; stretches Al–F"}, {"frequency_cm-1": 553, "symmetry": "B1", "area_percent_of_strongest": 3, "kinetic_energy_and_motion": "Al 56%, F 44%; stretches Al–F"}, {"frequency_cm-1": 558, "symmetry": "B1", "area_percent_of_strongest": 5, "kinetic_energy_and_motion": "F 61%, Al 39%; stretches Al–F"}, {"frequency_cm-1": 576, "symmetry": "B2", "area_percent_of_strongest": "<1", "kinetic_energy_and_motion": "F 92%; stretches Al–F"}, {"frequency_cm-1": 587, "symmetry": "B1", "area_percent_of_strongest": 2, "kinetic_energy_and_motion": "F 86%; stretches Al–F"}, {"frequency_cm-1": 601, "symmetry": "B2", "area_percent_of_strongest": 1, "kinetic_energy_and_motion": "F 53%, Al 47%; stretches Al–F"}, {"frequency_cm-1": 615, "symmetry": "A", "area_percent_of_strongest": 73, "kinetic_energy_and_motion": "F 52%, Al 48%; stretches Al–F"}, {"frequency_cm-1": 619, "symmetry": "B3", "area_percent_of_strongest": "<1", "kinetic_energy_and_motion": "Al 50%, F 50%; stretches Al–F"}, {"frequency_cm-1": 652, "symmetry": "B1", "area_percent_of_strongest": "<1", "kinetic_energy_and_motion": "Al 60%, F 39%; stretches Al–F"}, {"frequency_cm-1": 657, "symmetry": "A", "area_percent_of_strongest": 26, "kinetic_energy_and_motion": "Al 60%, F 40%; stretches Al–F"}, {"frequency_cm-1": 658, "symmetry": "B3", "area_percent_of_strongest": "<1", "kinetic_energy_and_motion": "Al 62%, F 38%; stretches Al–F"}, {"frequency_cm-1": 703, "symmetry": "B2", "area_percent_of_strongest": 1, "kinetic_energy_and_motion": "Al 59%, F 40%; stretches Al–F"}], "optical_modes_by_where_symmetry_allows_them": {"Raman": "21A", "Raman and infrared": "20B1 + 20B2 + 20B3"}, "mean_electronic_permittivity": 2.21}, "structure": {"cell": {"a": 4.873, "b": 5.625, "c": 13.695}, "sites": [["Ba", "4a", 0.2272, 0.1592, 0.3422], ["Al", "4a", 0.1787, 0.1492, 0.0841], ["F", "4a", 0.0269, 0.8444, 0.4988], ["F", "4a", 0.0495, 0.8999, 0.0197], ["F", "4a", 0.1074, 0.6492, 0.3318], ["F", "4a", 0.15, 0.0484, 0.667], ["F", "4a", 0.2008, 0.5954, 0.6483]], "relaxed_in": "r²SCAN", "starting_structure": "a measured one from the Crystallography Open Database"}, "ground_state": {"method": "r²SCAN", "program": "dft", "energy_above_hull_meV_per_atom": 0, "magnetic_order": "none"}, "notes_on_the_results": {"notes": ["Its lines under 50 cm⁻¹ aren't counted among the strongest, in the shares or in the efficiencies. They lie close to the laser's own line, and their areas go nearly as the inverse square of an unsure frequency. As calculated, and in percent of the strongest line above 50 cm⁻¹, the area is 6 at 42 cm⁻¹.", "The line at 615 cm⁻¹ is 73% as strong as the strongest, so the calculation's error could make them change places.", "In the vibration at 492 cm⁻¹, with the largest move of an atom taken as 0.1 Å, the first-order changes of length include −0.03 to +0.10 Å for Al–F (1.77 to 1.87 Å long, and changing most at 1.78) and −0.08 to +0.02 Å for Ba–F (2.64 to 3.01 Å long, and changing most at 2.72).", "For the three strongest lines above 50 cm⁻¹, the sites with at least 15% of the kinetic energy are: F5 (44%), F2 (26%) and Al (23%) in the A line at 492 cm⁻¹; Al (48%), F4 (21%) and F2 (17%) in the A line at 615 cm⁻¹; Ba (45%) and F4 (24%) in the A line at 79 cm⁻¹. An element's sites are numbered in the structure's order.", "Polar modes are given at their transverse frequencies, with only the Raman area that is scattered within about 15 cm⁻¹ of those. Their longitudinal and oblique waves scatter at other frequencies, up to 734 cm⁻¹, and are left out of the lines, the total and the shares.", "A separate calculation of its harmonic spectrum, by frozen waves, found no imaginary mode at its own wavevectors."]}, "run_times": {"this_property": ["r²SCAN DFPT Γ-point phonons, permittivity and Born charges with their ground state (28 atoms, 24 k-points, further k-points of its own for the field's response): 2.4 min on 16 vCPUs (AMD EPYC).", "r²SCAN DFPT Raman tensors and χ⁽²⁾ with their ground state (28 atoms, 24 k-points, 40-point k-mesh for the density and further k-points of its own for the field's response): 67 s on 16 vCPUs (AMD EPYC).", "Together these used 57 vCPU-minutes."]}}